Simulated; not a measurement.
{"formula": "C6H8CoO4", "space_group": "C2/c", "property": "pair of antisites", "of": {"defect": "C and O on each other's sites", "ends_as": "another defect, in which an exchanged atom lies far from the site that it was given", "charge": 0}, "method": {"name": "r²SCAN+rVV10 supercell, relaxed in a fixed cell", "program": "dft", "known_error": "It wasn't checked against measurement; in our tests larger cells changed it by up to 0.52 eV, and may change it by more where the two atoms aren't neighbours or leave their sites."}, "notes": ["Two nearby atoms of unlike elements, from among C and O, were exchanged in a ferromagnetic supercell of 114 atoms that repeats every 10.9 Å, and all atoms were relaxed in the fixed cell.", "Only the neutral defect was calculated, though in a crystal with a gap a charged one may cost less.", "An element's sites are numbered in the order in which the structure lists them.", "The remaining notes are on the crystal's structure and ground state.", "Without a U, the gap in r²SCAN+rVV10 of a compound with moments on an open d shell can be several times too narrow.", "r²SCAN+rVV10 can choose the wrong magnetic order, or give one to a crystal that really has none."], "caution": "The crystal's structure or ground state is in some doubt; see the notes after the results.", "structure": {"cell": {"a": 13.325, "b": 11.47, "c": 4.673, "beta": 109.17}, "sites": [["Co", "4e", 0, 0.0685, 0.25], ["H", "8f", 0.0775, 0.3452, 0.1387], ["H", "8f", 0.1156, 0.395, 0.8295], ["H", "8f", 0.1992, 0.4202, 0.2073], ["H", "8f", 0.2287, 0.2047, 0.2817], ["C", "8f", 0.1258, 0.1562, 0.8491], ["C", "8f", 0.1447, 0.3578, 0.0572], ["C", "8f", 0.2018, 0.2422, 0.0545], ["O", "8f", 0.099, 0.0672, 0.9729], ["O", "8f", 0.0936, 0.1755, 0.5695]], "relaxed_in": "r²SCAN+rVV10", "starting_structure": "a measured one from the Crystallography Open Database"}, "values": {"energy_to_exchange_two_nearby_atoms_eV": 3.59}, "ground_state": {"method": "r²SCAN+rVV10", "program": "dft", "energy_above_hull_meV_per_atom": 110, "magnetic_order": "ferromagnetic", "kind_of_order_is_decided_in_this_method": false}, "notes_on_the_results": {"notes": ["The cheapest pair that stays exchanged is C2–O1 (3.39 Å), whose exchange takes 3.59 eV.", "The exchanged O ends 1.7 Å from the site that it was given, so the energy is that of what the swap turns into, and not of a plain pair of antisites. The distances that shorten by 0.4 Å or more, to under 3.6 Å, are 1 C–H from 2.17 to 1.10 Å, 1 C–H from 2.74 to 2.11 Å, 1 C–H from 3.49 to 2.18 Å, 1 H–O from 3.90 to 2.06 Å, 1 Co–H from 4.72 to 3.30 Å, 1 O–O from 3.68 to 3.03 Å and 44 more, which may include new bonds. In all, 3 H and 1 O move by 1.4 to 2.4 Å.", "The crystal's gap in r²SCAN+rVV10 is 1.39 eV, and the swap leaves 1.0 empty states in it, about 0.5 eV above the valence band, and 1.0 empty states in it, about 1.0 eV above the valence band. Further empty levels lie down to about 0.2 eV under the conduction band.", "A learned potential (PET-OMat) gave DFT its first guesses, and found no other low minimum by pushing the atoms around this pair, leaving aside any in which it goes back. Also relaxed: C2–O1 (3.57 Å), 0.07 eV higher; C2–O2 (3.00 Å), 0.41 eV higher; C3–O1 (2.39 Å), 0.43 eV higher; C2–O2 (3.41 Å), 0.55 eV higher; C2–O2 (3.37 Å), 0.67 eV higher; C1–O2 (3.08 Å) from its first guess, 4.26 eV higher; C1–O2 (3.08 Å) from a pushed guess, 4.28 eV higher. C1–O2 (1.25 Å) doesn't count, since on relaxing one of the two atoms goes back to its own site. Further pairs were relaxed only with that potential, which puts C1–O1 (1.28 Å), C3–O2 (2.38 Å) and C1–O2 (3.54 Å) higher, though it can misrank them. The relaxation kept any symmetry that the pair has, which may be all that stops its atoms from going back.", "The remaining notes are on the crystal's structure and ground state.", "The magnetic order is undecided, since the lowest states are too close to rank with confidence."]}, "run_times": {"this_property": ["The learned potential PET-OMat, relaxations of a supercell with an antisite pair, 2 runs (114 atoms): 4.0 min (2 defect positions) and 5.5 min (9 defect positions) on 16 vCPUs (Intel Xeon).", "r²SCAN+rVV10 relaxation in a fixed cell, 12 runs (114 atoms, 9 k-points, spin-polarised): from 95 s (12 steps) to 2.8 min (16 steps) on 16 vCPUs, summing to 27 min.", "r²SCAN+rVV10 single point, 6 runs (spin-polarised): from 10 s (38 atoms, 27 k-points) to 2.2 min (114 atoms, 16 k-points) on 16 vCPUs, summing to 5.7 min.", "Together these used 11 vCPU-hours.", "Its runs, timed or not, include those on the perfect crystal."]}}